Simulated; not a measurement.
{"formula": "FrYbMnSe3", "space_group": "Cmcm", "property": "magnetic ground state among collinear orders", "method": {"name": "r²SCAN+rVV10", "program": "dft", "known_error": "On compounds of Ce, Yb and the actinides in our tests, it told rightly whether a magnet has a net moment or is an antiferromagnet in 29 of 41, and gave moments to 30 of 43 that have no magnetic order."}, "notes": ["The moments are spins alone, and a site's is that within a sphere whose radius is about 0.4 of its atom's shortest bond.", "The values with spin–orbit coupling rest on a further run, with no atom moved and the spins started along c. All the others leave it out.", "The polarisation is averaged over about 0.1 eV.", "One compound that might be among its lowest competing phases, FrYb₃Se₅ (structure by analogy, space group Pnma, with 36 atoms in its primitive cell), went uncalculated, so the energy above the hull may be too low.", "Nearly all the compounds of Fr from which the hull is built are copies of like elements' compounds, so a missing competing phase is likelier than usual.", "r²SCAN binds trivalent Yb too weakly, by about 0.6 eV for each Yb atom beyond its usual error, and divalent YbCl₂ by 0.4, in our tests against measurement. It also puts Yb's filled 4f levels too high, which narrows the gap of a compound of divalent Yb or closes it.", "r²SCAN+rVV10 can give a metal moments that are too large, or that the real one lacks, and can choose the wrong order."], "caution": "Some of these results are doubtful; see the notes after them.", "structure": {"cell": {"a": 4.176, "b": 16.001, "c": 11.019}, "sites": [["Fr", "4c", 0, 0.262, 0.25], ["Yb", "4a", 0, 0, 0], ["Mn", "4c", 0, 0.5435, 0.25], ["Se", "4c", 0, 0.9522, 0.25], ["Se", "8f", 0, 0.3835, 0.5539]], "relaxed_in": "r²SCAN+rVV10", "starting_structure": "a guess, made by putting other elements into another crystal's structure, with its cell estimated from like compounds, by learned potentials and a fit to DFT's volumes"}, "values": {"magnetic_order": "ferrimagnetic", "kind_of_order_is_decided_in_this_method": false, "net_moment_μB_per_formula_unit": 4.0, "magnetisation_T": 0.25, "site_moments_μB": {"Yb": -0.56, "Mn": 4.08}, "spin_polarisation_at_fermi_level_percent": 100, "whole_band_gap_of_the_insulating_spin_eV": 2.07, "with_spin_orbit": {"sizes_of_spin_moments_μB": {"Yb": 0.47, "Mn": 4.07}, "net_spin_moment_μB_per_formula_unit": 4.1}, "without_it_on_the_same_k_points": {"sizes_of_spin_moments_μB": {"Yb": 0.56, "Mn": 4.08}, "net_spin_moment_μB_per_formula_unit": 4.0}, "list_of_orders": [{"order": "the ground state's order (spins opposed in none of the Mn–Mn pairs at 4.18 Å, none at 5.68 Å, none of the Yb–Yb pairs at 5.51 Å, all of the Mn–Yb pairs at 3.53 Å and all at 7.81 Å)", "energy_meV_per_magnetic_atom": 0}, {"order": "spins opposed in none of the Mn–Mn pairs at 4.18 Å, none at 5.68 Å, none of the Yb–Yb pairs at 5.51 Å, all of the Mn–Yb pairs at 3.53 Å and none at 7.81 Å", "energy_meV_per_magnetic_atom": 0.5}, {"order": "spins opposed in all of the Mn–Mn pairs at 4.18 Å, none at 5.68 Å, all of the Yb–Yb pairs at 5.51 Å, half of the Mn–Yb pairs at 3.53 Å and half at 7.81 Å", "energy_meV_per_magnetic_atom": 2.6}]}, "ground_state": {"method": "r²SCAN+rVV10", "program": "dft", "energy_above_hull_meV_per_atom": 0}, "notes_on_the_results": {"notes": ["By their coarse meshes of k-points, the list's energies can be several meV off.", "The magnetic order is undecided, since the lowest states are too close to rank with confidence. One of them has opposed spins and no net moment, and the values are for another. Spins are opposed in all of the Mn–Yb pairs at 3.53 Å and in none of the Mn–Mn pairs at 4.18 Å.", "No state is clearly lower than this one, of those found from nine collinear starts. The list's distances and energies, per Yb or Mn atom, are from rougher runs with fewer k-points, on the structure relaxed from parallel spins. Some spins of a parallel start turned over by themselves, so there is no relaxed parallel state to compare with. The list leaves out further states, from +4.4 up.", "It is a half-metal, with its gap in the minority spin.", "With an open 4f shell on Yb, the crystal may really have a gap: in our tests r²SCAN left none in NaYbS₂, to which HSE06 gave 2.2 eV.", "Spin–orbit coupling takes the ground state's density of states at the Fermi level from 0.56 to 0.91 per eV per atom. So large a change may come from a sharp peak, and is then unreliable."]}}